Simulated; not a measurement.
{"formula": "Ca2NiIrSn2", "space_group": "Ibam", "property": "Mössbauer parameters", "of": {"nucleus": "119Sn"}, "method": {"name": "r²SCAN", "program": "dft", "known_error": "In our tests its isomer shifts missed 27 measured ones by 0.12 mm/s on average, and its splittings were typically a quarter off, and too large for tin(II)."}, "notes": ["The parameters are for atoms at rest. Velocities are for the γ ray of 23.87 keV. The splitting has the sign of eQVzz, for the excited level's tabulated quadrupole moment Q of −132 mb (Stone, IAEA, INDC(NDS)-0833, 2021).", "The hyperfine field rests on the calculated magnetic order, leaves out its orbital and dipolar parts, and isn't given as a value. At Sb in Pd₂MnSb it was 15% too large (Phys. Rev. C 13, OSTI 7362589).", "The isomer shift is against CaSnO₃ or SnO₂, from the density at the nucleus by a straight line that is fitted to the measured shifts of 27 sites. How well it ranks similar crystals hasn't been tested.", "Spin–orbit coupling is left out, which can move the gradients at and beside Ir and Sn. In our tests it moved some heavy elements' by next to nothing, and Bi's in Bi₂Se₃ by over half.", "The gradients are those of the magnetic state, whose order, uneven filling of the orbitals or slight distortion can give a site a gradient or an asymmetry that the structure's symmetry forbids."], "caution": "The crystal's structure or ground state is in some doubt; see the notes after the results.", "structure": {"cell": {"a": 6.256, "b": 13.973, "c": 6.265}, "sites": [["Ca", "8j", 0.2404, 0.3458, 0], ["Ni", "4a", 0, 0, 0.25], ["Ir", "4b", 0.5, 0, 0.25], ["Sn", "8j", 0.2351, 0.1021, 0]], "relaxed_in": "r²SCAN", "starting_structure": "a calculated one from the Alexandria database"}, "values": {"sites": {"Sn": {"isomer_shift_mm_per_s": 1.72, "quadrupole_splitting_mm_per_s": 0.1, "Vzz_1e21_V_per_m2": -1.21, "asymmetry": 0.25, "Vzz_axis": "at 38° to its shortest bond (to Ni)", "contact_hyperfine_field_T": null}}}, "ground_state": {"method": "r²SCAN", "program": "dft", "energy_above_hull_meV_per_atom": 42, "magnetic_order": "ferromagnetic", "kind_of_order_is_decided_in_this_method": false}, "notes_on_the_results": {"notes": ["At Sn, a coarser mesh of k-points changes the quadrupole splitting by 0.01 mm/s.", "At Sn the calculation gives a contact hyperfine field of +2.2 T, counted as positive along the crystal's net spin moment.", "By Löwdin's projections, Sn's valence shell holds 1.43 s and 3.20 p electrons, of which the p orbital along the axis of Vzz holds 1.11 electrons, and the two across it 1.05 each on average. These counts move charge from anions to cations, so they compare only between sites with like neighbours, and to about 0.03 electron. In our tests an imbalance of under 0.2 electron followed the gradient poorly. In a few test crystals an s electron was worth about +3.6 mm/s of shift, and a p electron −0.4.", "The remaining notes are on the crystal's structure and ground state.", "The magnetic order is undecided, since the lowest states are too close to rank with confidence. DFT often gives a metal weak moments that the real one lacks, so this one's may not be real."]}, "run_times": {"this_property": ["r²SCAN single point with electric field gradients, 2 runs (12 atoms, spin-polarised): 60 s (320 k-points) and 1.8 min (720 k-points) on 16 vCPUs (AMD EPYC).", "r²SCAN single point (12 atoms, 480 k-points, spin-polarised): 78 s on 16 vCPUs (AMD EPYC).", "Together these used 66 vCPU-minutes."]}}